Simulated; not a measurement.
{"formula": "MgV0.5Al1.5O4", "space_group": "I4_1/amd", "property": "random alloy", "of": {"alloy": "Mg(V1-xAlx)2O4", "x": 0.75}, "method": {"name": "r²SCAN+U (U = 1 eV on V) on a special quasirandom cell of 56 atoms, at 0 K and without the entropy of mixing; the gap is HSE06's without spin–orbit coupling, from that cell's highest filled level to its lowest empty one", "program": "The DFT code, and icet 4.0 for the arrangement", "known_error": "In our tests on seven magnetic oxides of Ti or V, HSE06's gap was 0.9 to 2.2 eV wider than the measured one."}, "notes": ["The gap is that of one small arrangement, whose outermost levels may lie on a few atoms, so it can differ in a larger cell.", "r²SCAN+U can choose the wrong magnetic order for an end member, or give one to a crystal that really has none.", "The cell holds only 4 V atoms, so it is a rough stand-in for a random alloy.", "The distances are means over each shared site's 6 nearest atoms.", "The formation energy is relative to hcp Mg, fcc Al, V's fitted energy and O₂'s fitted energy."], "values": {"band_gap_eV": 3.21, "mixing_energy_meV_per_atom": 10.6, "interaction_parameter_eV_per_shared_site": 0.197, "formation_energy_eV_per_atom": -3.168, "net_spin_moment_μB_per_atom": null, "mean_sizes_of_spin_moments_in_atomic_spheres_μB": {"V": 1.53}, "density_g_per_cm3": 3.75, "volume_Å3_per_atom": 9.76, "volume_above_vegards_law_percent": 0.2, "mean_nearest_neighbour_distances_Å": {"V–O": 2.02, "Al–O": 1.92}}, "structure": {"origin_choice": 2, "cell": {"a": 5.794, "c": 8.144}, "sites": [["Mg", "4a", 0, 0.75, 0.125], [{"V": 0.25, "Al": 0.75}, "8d", 0, 0, 0.5], ["O", "16h", 0, 0.0263, 0.2624]], "relaxed_in": "r²SCAN+U", "starting_structure": "one between the relaxed MgV2O4 and MgAl2O4, both begun in the structure of MgV2O4, which is a measured one from the Crystallography Open Database"}, "ground_state": {"method": "r²SCAN+U", "program": "dft", "energy_above_hull_meV_per_atom": 11}, "notes_on_the_results": {"notes": ["The cell's spins were started in the antiferromagnetic order that was found for MgV2O4, with its ions' orbitals filled as in the end members. No other start was tried, so a lower state may exist, and a real alloy's spins may be disordered. The mixing energy is taken from each end member's own lowest state, which for MgAl2O4 has no moments.", "The cell's net moment of 0.07 μB per atom doesn't count as a value, since it depends on how this one arrangement shares the atoms between the two directions of spin.", "The structure is the supercell's average, in MgV2O4's symmetry, and the atoms lie up to 0.13 Å from its sites. A learned potential took the relaxation's first steps, and DFT finished it."]}, "run_times": {"this_property": ["r²SCAN+U single point (14 atoms, 4×4×4 k-mesh, spin-polarised): 11 s on 4 vCPUs (AMD EPYC).", "r²SCAN+U search for the lowest filling of the orbitals, 3 runs (spin-polarised, light settings): from 22 s (28 atoms, 8 k-points) to 4.5 min (14 atoms, 16 k-points) on 4 vCPUs (AMD EPYC), summing to 6.6 min.", "r²SCAN+U single point, 14 runs: from 6 s (14 atoms, 4×4×4 k-mesh, light settings) to 37 s (14 atoms, 4×4×4 k-mesh, spin-polarised) on 4 vCPUs (AMD EPYC), summing to 4.5 min.", "r²SCAN+U single point, 2 runs (28 atoms, 32 k-points, spin-polarised, light settings): 10 s each on 16 vCPUs (AMD EPYC).", "r²SCAN+U relaxation (14 atoms, 4×4×4 k-mesh, spin-polarised, 7 steps): 19 s on 4 vCPUs (AMD EPYC).", "r²SCAN+U relaxation, 5 runs (spin-polarised): from 8 s (14 atoms, 288 k-points, 2 steps) to 26 s (28 atoms, 36 k-points, 8 steps) on 16 vCPUs, summing to 83 s.", "r²SCAN+U single point with band energies, 2 runs (28 atoms, 144 k-points, spin-polarised): 22 s (bands at 53 k-points) and 26 s (bands at 25 k-points) on 16 vCPUs (AMD EPYC).", "The learned potential PET-MAD, first guess at the structure, which DFT may not use (28 atoms): 15 s on 4 vCPUs (AMD EPYC).", "r²SCAN single point, 4 runs: from 9 s (14 atoms, 7×7×7 k-mesh) to 24 s (28 atoms, 36 k-points, spin-polarised) on 4 vCPUs (Intel Xeon), summing to 75 s.", "r²SCAN relaxation, 2 runs (28 atoms, 36 k-points, 6 steps): 8 to 11 s each on 16 vCPUs (Intel Xeon).", "r²SCAN relaxation (28 atoms, 36 k-points, 2 steps): 15 s on 4 vCPUs (Intel Xeon).", "r²SCAN single point with band energies, 2 runs (14 atoms, 7×7×7 k-mesh): 8 s (bands at 9 k-points) and 10 s (bands at 33 k-points) on 4 vCPUs (Intel Xeon).", "The learned potential PET-OMat, relaxations of the shaken end members, with the choice of their supercell (56 atoms): 29 s on 4 vCPUs (AMD EPYC).", "icet and the learned potential PET-OMat, search for a special quasirandom structure, and its relaxation to start DFT from (56 atoms): 28 s on 4 vCPUs (AMD EPYC).", "r²SCAN+U relaxation, 2 runs (56 atoms, spin-polarised): 4.1 min (3×3×3 k-mesh, 7 steps) and 37 min (96 k-points, 9 steps) on 16 vCPUs (Intel Xeon).", "r²SCAN+U single point (56 atoms, 96 k-points, spin-polarised): 12 min on 16 vCPUs (Intel Xeon).", "r²SCAN+U single point with band energies, 3 runs (56 atoms, 96 k-points, spin-polarised): from 8.7 min (bands at 60 k-points) to 11 min (bands at 98 k-points) on 16 vCPUs (Intel Xeon), summing to 30 min.", "HSE06 single point with band energies (56 atoms, 18 k-points, bands at 5 k-points, spin-polarised): 4.5 min on 32 vCPUs (AMD EPYC).", "Together these used 26 vCPU-hours.", "Its runs, timed or not, include those on its pure end members."]}}